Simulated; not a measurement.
{"formula": "K3PtH5", "space_group": "P4/mbm", "property": "Bader charges", "method": {"name": "r²SCAN, with Bader's analysis of the density", "program": "our DFT code", "known_error": "In our tests on over 100 crystals, our DFT code's and VASP's mean charges of an element differed by 0.01 e in the median, and by about 0.3 e at most, in perchlorates, where our DFT code's match a calculation with all the electrons."}, "notes": ["Sites are numbered by element in the order of the structure's list, and are given only where an element's atoms differ by 0.05 e or more.", "A Bader charge is not an oxidation state: in a salt it's usually smaller, and in an alloy it also counts how the atoms share the space.", "Our own script averages the atoms' charges, and gives any maximum of the density on a bond between two like atoms of a non-metal or metalloid to those atoms.", "The values leave out spin–orbit coupling.", "The remaining notes are on the crystal's structure and ground state.", "The gap in r²SCAN is typically 20 to 30% too narrow, by our tests."], "structure": {"cell": {"a": 7.356, "c": 5.719}, "sites": [["K", "2a", 0, 0, 0], ["K", "4h", 0.1833, 0.6833, 0.5], ["Pt", "2d", 0, 0.5, 0], ["H", "2b", 0, 0, 0.5], ["H", "8k", 0.3869, 0.8869, 0.2011]], "relaxed_in": "r²SCAN", "starting_structure": "a calculated one from the Materials Project"}, "values": {"mean_charges_e": {"K": 0.8, "Pt": -0.23, "H": -0.44}, "charges_of_unlike_sites_e": {"H1": -0.76, "H2": -0.36}, "mean_basin_volumes_Å3": {"K": 21.8, "Pt": 30.6, "H": 11.8}}, "ground_state": {"method": "r²SCAN", "program": "our DFT code", "energy_above_hull_meV_per_atom": 4, "magnetic_order": "none"}, "run_times": {"this_property": ["Our DFT code, r²SCAN single point with Bader charges (18 atoms, 175 k-points): 14 s on 4 vCPUs (AMD EPYC)."]}}